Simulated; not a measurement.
{"series": "Core levels after adsorption of the β-diketones on amorphous Al₂O₃ with 7.2 OH per nm²", "what_changes": "the end groups", "about": "These values are gathered from the members' own records, and the series may have further members that aren't given here. A pair of members is compared in the methods that have both. The methods disagree on it if two put it in opposite orders, each by more than any stated margin, and it's otherwise too close to tell if one is within that margin. Signs are counted likewise. A percentage is null where the mean size is within the margin. Agreement between methods doesn't show that they're right.", "quantities": [{"quantity": "O 1s binding energy from the clean face's vacuum level, in eV", "methods_and_checks": ["Plane-wave PAW DFT in VASP 6.6.1, as the difference of total energies with and without a core hole, corrected on a surface for the hole's periodic images. Each functional takes the same structure, which r²SCAN+rVV10 in our DFT code relaxed, mostly from a learned potential's proposal. Each element's binding energies are tied to one measured line, so the functionals' agreement on their size shows little, and it's their changes between members that test them. The runs have a frozen core, and on our test molecules r²SCAN's 2p shifts of Al, Si, P and S were on average 6 to 7% larger than all-electron PySCF's, by up to 0.6 eV, and some metals' were off by as large a share or more. A small shift whose initial- and final-state parts nearly cancel can be off by a larger one. A member with unlike atoms of an element gives the sort that its note names. Unless the quantity names an element, that atom can be of another element from one member to the next, as the one that binds comes first. Outside metals each face has its own zero, its vacuum level, so a change of binding energy between faces includes that of their potentials, and spectra wouldn't show it as it stands. Members can differ in their site and coverage, and their own records have the known errors."], "members": [{"member": "Hacac", "note": "1s of O in Hacac, bonded to C, and to Al of the surface", "r²SCAN": 537.96, "HSE06": 537.96, "PBEsol": 537.97}, {"member": "Hhfac", "note": "1s of O in Hhfac, bonded to C, and to Al of the surface; its sort is unchecked against measurements", "r²SCAN": 537.71, "HSE06": 537.71, "PBEsol": 537.65}, {"member": "Hthd", "note": "1s of O in Hthd, bonded to C, and to Al of the surface; its sort is unchecked against measurements", "r²SCAN": 537.56, "HSE06": 537.53, "PBEsol": 537.58}], "agreement": {"margin": 0.1, "all methods": {"on_each_member's_sign": {"agree": 3, "disagree": 0}, "on_each_pair's_order": {"agree": 2, "disagree": 0, "too_close_to_tell": 1}}, "HSE06 against r²SCAN": {"on_each_member's_sign": {"agree": 3, "disagree": 0}, "on_each_pair's_order": {"agree": 3, "disagree": 0}, "mean_difference": -0.01, "mean_absolute_difference_as_percent_of_the_mean_size": 0.0, "mean_absolute_difference_in_changes_between_members_as_percent_of_their_mean_size": 7.5}, "PBEsol against r²SCAN": {"on_each_member's_sign": {"agree": 3, "disagree": 0}, "on_each_pair's_order": {"agree": 2, "disagree": 0, "too_close_to_tell": 1}, "mean_difference": -0.01, "mean_absolute_difference_as_percent_of_the_mean_size": 0.0, "mean_absolute_difference_in_changes_between_members_as_percent_of_their_mean_size": 20.0}}}, {"quantity": "shift of the named atom's line from the free molecule's, in eV", "methods_and_checks": ["Plane-wave PAW DFT in VASP 6.6.1, as the difference of total energies with and without a core hole, corrected on a surface for the hole's periodic images. Each functional takes the same structure, which r²SCAN+rVV10 in our DFT code relaxed, mostly from a learned potential's proposal. Each element's binding energies are tied to one measured line, so the functionals' agreement on their size shows little, and it's their changes between members that test them. The runs have a frozen core, and on our test molecules r²SCAN's 2p shifts of Al, Si, P and S were on average 6 to 7% larger than all-electron PySCF's, by up to 0.6 eV, and some metals' were off by as large a share or more. A small shift whose initial- and final-state parts nearly cancel can be off by a larger one. A member with unlike atoms of an element gives the sort that its note names. Unless the quantity names an element, that atom can be of another element from one member to the next, as the one that binds comes first. Outside metals each face has its own zero, its vacuum level, so a change of binding energy between faces includes that of their potentials, and spectra wouldn't show it as it stands. Members can differ in their site and coverage, and their own records have the known errors."], "members": [{"member": "Hacac", "note": "1s of O in Hacac, bonded to C, and to Al of the surface; counted from free Hacac's O bonded to C", "r²SCAN": 0.74, "HSE06": 0.77, "PBEsol": 0.64}, {"member": "Hhfac", "note": "1s of O in Hhfac, bonded to C, and to Al of the surface; counted from free Hhfac's O bonded to C; its sort is unchecked against measurements", "r²SCAN": -1.2, "HSE06": -1.2, "PBEsol": -1.29}, {"member": "Hthd", "note": "1s of O in Hthd, bonded to C, and to Al of the surface; counted from free Hthd's O bonded to C; its sort is unchecked against measurements", "r²SCAN": 0.6, "HSE06": 0.61, "PBEsol": 0.5}], "agreement": {"margin": 0.1, "all methods": {"on_each_member's_sign": {"agree": 3, "disagree": 0}, "on_each_pair's_order": {"agree": 3, "disagree": 0}}, "HSE06 against r²SCAN": {"on_each_member's_sign": {"agree": 3, "disagree": 0}, "on_each_pair's_order": {"agree": 3, "disagree": 0}, "mean_difference": 0.0133, "mean_absolute_difference_as_percent_of_the_mean_size": 1.6, "mean_absolute_difference_in_changes_between_members_as_percent_of_their_mean_size": 1.5}, "PBEsol against r²SCAN": {"on_each_member's_sign": {"agree": 3, "disagree": 0}, "on_each_pair's_order": {"agree": 3, "disagree": 0}, "mean_difference": -0.0967, "mean_absolute_difference_as_percent_of_the_mean_size": 11.4, "mean_absolute_difference_in_changes_between_members_as_percent_of_their_mean_size": 0.5}}}, {"quantity": "C 1s binding energy from the clean face's vacuum level, in eV", "methods_and_checks": ["Plane-wave PAW DFT in VASP 6.6.1, as the difference of total energies with and without a core hole, corrected on a surface for the hole's periodic images. Each functional takes the same structure, which r²SCAN+rVV10 in our DFT code relaxed, mostly from a learned potential's proposal. Each element's binding energies are tied to one measured line, so the functionals' agreement on their size shows little, and it's their changes between members that test them. The runs have a frozen core, and on our test molecules r²SCAN's 2p shifts of Al, Si, P and S were on average 6 to 7% larger than all-electron PySCF's, by up to 0.6 eV, and some metals' were off by as large a share or more. A small shift whose initial- and final-state parts nearly cancel can be off by a larger one. A member with unlike atoms of an element gives the sort that its note names. Unless the quantity names an element, that atom can be of another element from one member to the next, as the one that binds comes first. Outside metals each face has its own zero, its vacuum level, so a change of binding energy between faces includes that of their potentials, and spectra wouldn't show it as it stands. Members can differ in their site and coverage, and their own records have the known errors."], "members": [{"member": "Hacac", "note": "1s of C in Hacac, bonded to O and 2 C; its own record has a doubt. Its energy was slow to settle, probably as electrons drifted into a level that the hole pulls down, so every functional's value may include some or all of that transfer. Its values, but for PBEsol's, are from a second start, which stops sooner, with less transfer of electrons, and where a transfer is real the first may be the better.", "HSE06": 293.35, "PBEsol": 292.92}, {"member": "Hhfac", "note": "1s of C in Hhfac, bonded to O and 2 C; the mean of 1 at 293.07 and 1 at 293.37 in r²SCAN; its own record has a doubt; its sort is unchecked against measurements. At least one line's energy was slow to settle, probably as electrons drifted into a level that the hole pulls down, so every functional's value may include some or all of that transfer. At least one line's values, but for PBEsol's, are from a second start, which stops sooner, with less transfer of electrons, and where a transfer is real the first may be the better.", "HSE06": 293.53, "PBEsol": 292.98}, {"member": "Hthd", "note": "1s of C in Hthd, bonded to O and 2 C; its own record has a doubt; its sort is unchecked against measurements. Its energy was slow to settle, probably as electrons drifted into a level that the hole pulls down, so every functional's value may include some or all of that transfer. Its values, but for PBEsol's, are from a second start, which stops sooner, with less transfer of electrons, and where a transfer is real the first may be the better.", "HSE06": 292.85, "PBEsol": 292.54}]}, {"quantity": "shift from the substrate's own line, of a surface atom that the species has changed, in eV", "methods_and_checks": ["Plane-wave PAW DFT in VASP 6.6.1, as the difference of total energies with and without a core hole, corrected on a surface for the hole's periodic images. Each functional takes the same structure, which r²SCAN+rVV10 in our DFT code relaxed, mostly from a learned potential's proposal. Each element's binding energies are tied to one measured line, so the functionals' agreement on their size shows little, and it's their changes between members that test them. The runs have a frozen core, and on our test molecules r²SCAN's 2p shifts of Al, Si, P and S were on average 6 to 7% larger than all-electron PySCF's, by up to 0.6 eV, and some metals' were off by as large a share or more. A small shift whose initial- and final-state parts nearly cancel can be off by a larger one. A member with unlike atoms of an element gives the sort that its note names. Unless the quantity names an element, that atom can be of another element from one member to the next, as the one that binds comes first. Outside metals each face has its own zero, its vacuum level, so a change of binding energy between faces includes that of their potentials, and spectra wouldn't show it as it stands. Members can differ in their site and coverage, and their own records have the known errors."], "members": [{"member": "Hacac", "note": "2p3/2 of surface Al bonded to 5 O, and to O of the species", "r²SCAN": 0.76, "HSE06": 0.77, "PBEsol": 0.73}, {"member": "Hhfac", "note": "2p3/2 of surface Al bonded to 5 O, and to O of the species; its sort is unchecked against measurements", "r²SCAN": 0.75, "HSE06": 0.77, "PBEsol": 0.71}, {"member": "Hthd", "note": "2p3/2 of surface Al bonded to 5 O, and to O of the species; its sort is unchecked against measurements", "r²SCAN": 0.84, "HSE06": 0.86, "PBEsol": 0.82}], "agreement": {"margin": 0.1, "all methods": {"on_each_member's_sign": {"agree": 3, "disagree": 0}, "on_each_pair's_order": {"agree": 0, "disagree": 0, "too_close_to_tell": 3}}, "HSE06 against r²SCAN": {"on_each_member's_sign": {"agree": 3, "disagree": 0}, "on_each_pair's_order": {"agree": 0, "disagree": 0, "too_close_to_tell": 3}, "mean_difference": 0.0167, "mean_absolute_difference_as_percent_of_the_mean_size": 2.1, "mean_absolute_difference_in_changes_between_members_as_percent_of_their_mean_size": null}, "PBEsol against r²SCAN": {"on_each_member's_sign": {"agree": 3, "disagree": 0}, "on_each_pair's_order": {"agree": 0, "disagree": 0, "too_close_to_tell": 3}, "mean_difference": -0.03, "mean_absolute_difference_as_percent_of_the_mean_size": 3.8, "mean_absolute_difference_in_changes_between_members_as_percent_of_their_mean_size": null}}}]}